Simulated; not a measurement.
{"material": "amorphous SiO₂/largely crystalline HfO₂ with an oxide layer of 50% Al and 50% B", "family": "dipole layers between amorphous silica and largely crystalline hafnia", "design": {"dopant": "Al", "codopant": "B", "share": 50}, "added_cations_1e14_per_cm2": {"Al": 3.63, "B": 3.63}, "method": "Learned potentials made this structure. NEP89 quenched the two films, and PET-MAD relaxed them, and then, with every mass set to 25 u, melted the middle of the stack at 5000 K, held it at 3200 K for 4.5 ps, cooled it to 1400 K in 9 ps and then to 100 K, and relaxed it. r²SCAN at 500 eV (PAW, Γ point, dipole correction) then relaxed it for up to 12 steps, towards 0.12 eV/Å. Atoms tagged 0 stayed where the potentials put them, and those tagged 2 moved as one body. The undoped stacks' and crystalline oxides' values were calculated beforehand in the DFT code, with the same PAW files. A threshold shift is the vacuum step of a blank, which is the same stack with a layer of HfO₂, less this stack's.", "check_against_measurements": "This method missed its check: for six elements, differences between mean shifts were 0.32 V off, where 0.25 was allowed and predicting no change gives 0.44. That supports a large change's direction, and not its size. The other quantities are unchecked. Measured with Al alone, in other stacks: +40 mV for each 10¹⁴/cm² (Suarez-Segovia et al., IEEE Electron Device Letters), and +0.12 V for 0.56 nm of its oxide (Zheng et al., IEEE Transactions on Electron Devices, 2022). No measured shift was compared for B.", "limits": "There is no silicon channel, gate metal or fixed charge, and the layer was put at the interface by hand. The potentials have no explicit long-range electrostatics. PET-MAD's energies favour large dipoles more than r²SCAN's do, so it probably exaggerates differences between layers. The slab's free faces can set its gap. The melt's height is fixed by an assumed volume for each oxide, which the added thickness mostly repeats.", "note": "This is one small glass. Its step scatters from glass to glass by 0.6 to 1.2 V, depending on the layer, so only the mean of many is a prediction. A state's shares are as the DFT code divides it among the atoms, and another division would give other shares.", "zero_of_the_shifts": "The blank only adds HfO₂ to HfO₂, which should shift nothing, yet its vacuum step lies 0.26 ± 0.05 V from that of the stack with no layer, for an unknown cause. So the zero of these shifts is unsure by about that much, and those from the blank were mostly more negative than the measured ones.", "threshold_shift_of_all_cells_V": {"mean": 0.003, "standard_error": 0.094, "cells": 128, "mean_from_the_stack_with_no_layer": 0.268}, "r2SCAN": {"vacuum_step_hafnia_less_silica_eV": -1.433, "slab_gap_eV": 4.075, "highest_filled_state_shares": {"Si": 0.0, "O": 0.94, "Hf": 0.04, "Al": 0.0, "B": 0.02}, "lowest_empty_state_shares": {"Si": 0.0, "O": 0.4, "Hf": 0.6, "Al": 0.0, "B": 0.0}, "threshold_shift_V": -0.346, "largest_force_left_eV_per_angstrom": 0.088, "dopants": {"Al": {"effective_coordination_number": 3.86, "oxygen_bond_angstrom": 1.751, "share_of_its_oxygens_on_Si": 0.4, "share_of_its_oxygens_on_Hf": 0.47}, "B": {"effective_coordination_number": 2.9, "oxygen_bond_angstrom": 1.362, "share_of_its_oxygens_on_Si": 0.25, "share_of_its_oxygens_on_Hf": 0.5}}, "Si_O_Si_bridges": 41, "oxygens_on_one_Si": 14, "O_O_bonds": 0}, "structure_from_the_learned_potentials": {"cell_angstrom": [10.5, 10.5, 29.0], "elements": "Si O O Si O O O O O O O O O O Si O O O O Si O Si O Si O O O Si O O Si O Si Si O O O O O Si O O Si Si Si Si Si O O O O O O Si Si O O O Si Si Si Si O O O O O O Si Si O O O O O Hf O O Hf Hf O O O Hf Hf O Hf O Hf O O Hf O O O O O O O O O O Hf Hf O Hf O Hf Hf Hf O O Hf O O O O O O O O Hf O O O O O O Hf O O Hf O Hf Hf O Hf O Hf Hf Hf O O O O Al O O O Al B O B O O O O O B Al Al O B O", "tags": "01100000110010110111111101010010011001101110101111100110110000110000011012222112121222122211122222122121112111112111221112112121122211112221212211111111111111111111", "positions_angstrom": [[5.218, 5.362, 8.174], [0.703, 5.079, 12.153], [8.15, 3.651, 9.561], [4.324, 3.213, 6.285], [1.137, 1.319, 6.101], [6.629, 0.207, 6.303], [0.399, 10.289, 8.255], [4.559, 6.758, 7.615], [2.274, 5.107, 9.898], [2.602, 10.17, 13.016], [2.836, 3.386, 5.643], [2.194, 7.564, 6.831], [0.899, 8.81, 10.253], [7.838, 1.337, 8.42], [1.881, 3.557, 9.452], [9.539, 5.804, 10.255], [4.456, 1.588, 6.414], [8.95, 9.387, 9.838], [7.448, 7.003, 10.952], [7.329, 6.138, 13.945], [5.484, 5.683, 9.727], [4.664, 9.521, 9.48], [4.095, 10.081, 10.845], [4.562, 2.64, 11.03], [0.028, 6.51, 5.682], [9.985, 10.496, 12.064], [10.154, 7.907, 7.836], [8.858, 6.499, 11.539], [5.563, 3.87, 5.409], [4.366, 4.037, 7.707], [10.15, 0.856, 13.487], [4.326, 9.26, 6.462], [7.028, 4.199, 6.111], [9.495, 4.54, 9.253], [9.779, 7.654, 12.189], [3.38, 8.829, 8.827], [7.637, 2.713, 6.319], [5.784, 8.394, 9.715], [4.376, 1.58, 12.27], [1.472, 2.885, 6.379], [4.993, 7.115, 11.907], [7.491, 9.602, 12.133], [6.676, 9.277, 13.489], [0.607, 7.782, 6.512], [2.014, 5.69, 11.401], [0.201, 0.11, 6.634], [8.605, 10.266, 11.15], [5.084, 3.964, 11.848], [8.374, 5.609, 12.829], [6.907, 7.724, 13.928], [5.11, 9.662, 13.279], [1.792, 2.91, 7.971], [9.182, 0.542, 6.322], [5.892, 7.026, 10.592], [7.44, 2.193, 9.726], [9.522, 5.233, 7.732], [5.829, 2.348, 10.028], [3.102, 2.762, 10.271], [10.381, 8.952, 9.068], [7.81, 1.194, 6.819], [5.103, 0.162, 6.855], [3.623, 8.076, 7.401], [0.248, 3.57, 9.696], [8.071, 1.279, 10.91], [5.194, 0.178, 8.463], [0.514, 9.245, 5.798], [6.644, 5.122, 7.406], [0.252, 3.848, 5.906], [9.777, 5.136, 6.145], [4.062, 10.498, 12.37], [8.909, 1.686, 13.976], [8.309, 4.967, 5.423], [10.298, 1.6, 19.244], [5.493, 8.337, 21.766], [5.494, 5.618, 21.582], [1.996, 6.872, 23.164], [1.996, 5.618, 21.582], [6.558, 2.92, 13.392], [9.311, 5.18, 19.353], [5.491, 1.617, 23.155], [7.461, 4.43, 19.922], [3.741, 0.324, 23.52], [3.716, 7.669, 19.939], [7.242, 9.454, 22.052], [0.244, 4.209, 22.07], [1.99, 3.092, 21.773], [2.052, 9.854, 14.988], [7.24, 2.764, 23.59], [8.99, 1.617, 23.158], [8.993, 3.095, 21.777], [5.802, 6.588, 18.622], [2.263, 6.825, 15.941], [3.69, 0.185, 16.323], [7.242, 8.018, 23.586], [1.986, 0.368, 21.569], [8.997, 5.623, 21.588], [8.99, 0.37, 21.569], [1.995, 8.339, 21.766], [10.432, 9.45, 19.866], [0.241, 2.763, 23.591], [5.491, 0.366, 21.568], [7.931, 5.765, 15.365], [3.743, 4.207, 22.062], [1.459, 2.341, 19.688], [0.147, 10.174, 14.473], [9.643, 5.809, 16.309], [3.745, 8.02, 23.585], [10.04, 8.157, 18.387], [5.624, 4.794, 19.189], [2.472, 6.24, 19.586], [6.783, 2.024, 16.038], [0.485, 4.091, 19.977], [5.494, 6.87, 23.165], [2.619, 5.94, 17.651], [0.427, 6.676, 19.478], [3.692, 4.505, 19.92], [7.24, 0.322, 23.525], [3.746, 5.575, 23.537], [5.971, 3.704, 17.605], [1.85, 1.454, 15.405], [9.714, 4.38, 17.583], [3.744, 9.455, 22.048], [4.537, 2.766, 16.0], [7.321, 1.103, 18.48], [7.244, 5.575, 23.542], [7.106, 10.377, 14.645], [8.994, 8.341, 21.774], [2.5, 2.226, 18.108], [8.818, 0.312, 19.477], [5.494, 3.091, 21.771], [0.251, 5.576, 23.545], [1.99, 1.617, 23.157], [8.702, 6.706, 18.117], [5.516, 8.472, 19.126], [7.256, 0.015, 16.878], [8.995, 9.789, 17.603], [0.245, 9.457, 22.05], [0.238, 0.322, 23.526], [8.996, 6.874, 23.17], [0.986, 8.607, 12.223], [7.243, 4.209, 22.067], [0.28, 7.49, 16.67], [3.741, 2.764, 23.586], [0.248, 8.02, 23.584], [5.928, 5.242, 13.605], [1.53, 4.788, 13.656], [7.24, 9.3, 19.953], [3.997, 9.774, 18.527], [2.618, 8.756, 16.743], [3.176, 1.906, 16.554], [3.517, 9.711, 17.3], [6.144, 9.045, 17.295], [5.753, 2.867, 16.569], [2.28, 3.443, 14.389], [1.663, 8.073, 14.228], [0.806, 5.525, 15.086], [3.833, 6.549, 14.834], [3.03, 5.203, 12.645], [5.889, 3.951, 12.939], [4.358, 6.209, 13.232], [7.255, 1.718, 14.373], [0.854, 1.935, 13.277], [1.649, 2.291, 14.332], [2.218, 7.255, 11.56]]}, "structure_after_r2SCAN": {"cell_angstrom": [10.5, 10.5, 29.0], "elements": "Si O O Si O O O O O O O O O O Si O O O O Si O Si O Si O O O Si O O Si O Si Si O O O O O Si O O Si Si Si Si Si O O O O O O Si Si O O O Si Si Si Si O O O O O O Si Si O O O O O Hf O O Hf Hf O O O Hf Hf O Hf O Hf O O Hf O O O O O O O O O O Hf Hf O Hf O Hf Hf Hf O O Hf O O O O O O O O Hf O O O O O O Hf O O Hf O Hf Hf O Hf O Hf Hf Hf O O O O Al O O O Al B O B O O O O O B Al Al O B O", "tags": "01100000110010110111111101010010011001101110101111100110110000110000011012222112121222122211122222122121112111112111221112112121122211112221212211111111111111111111", "positions_angstrom": [[5.218, 5.362, 8.174], [0.815, 4.896, 12.15], [8.164, 3.643, 9.572], [4.324, 3.213, 6.285], [1.137, 1.319, 6.101], [6.629, 0.207, 6.303], [0.399, 10.289, 8.255], [4.559, 6.758, 7.615], [2.307, 5.064, 9.872], [2.713, 9.971, 13.04], [2.836, 3.386, 5.643], [2.194, 7.564, 6.831], [0.896, 8.782, 10.258], [7.838, 1.337, 8.42], [1.901, 3.517, 9.463], [9.616, 5.772, 10.253], [4.456, 1.588, 6.414], [8.962, 9.391, 9.83], [7.499, 6.968, 10.889], [7.429, 6.022, 13.945], [5.483, 5.651, 9.731], [4.695, 9.489, 9.461], [4.198, 9.998, 10.869], [4.589, 2.566, 11.069], [0.028, 6.51, 5.682], [10.065, 10.478, 12.042], [10.154, 7.907, 7.836], [8.885, 6.453, 11.512], [5.563, 3.87, 5.409], [4.366, 4.037, 7.707], [10.292, 0.804, 13.473], [4.326, 9.26, 6.462], [7.028, 4.199, 6.111], [9.522, 4.514, 9.247], [9.8, 7.592, 12.194], [3.38, 8.829, 8.827], [7.637, 2.713, 6.319], [5.81, 8.348, 9.665], [4.376, 1.487, 12.288], [1.472, 2.885, 6.379], [5.076, 7.077, 11.912], [7.585, 9.539, 12.123], [6.802, 9.174, 13.483], [0.607, 7.782, 6.512], [2.066, 5.611, 11.393], [0.201, 0.11, 6.634], [8.666, 10.263, 11.152], [5.171, 3.836, 11.931], [8.403, 5.517, 12.761], [7.024, 7.616, 13.923], [5.248, 9.615, 13.302], [1.792, 2.91, 7.971], [9.182, 0.542, 6.322], [5.935, 6.998, 10.568], [7.462, 2.179, 9.739], [9.522, 5.233, 7.732], [5.851, 2.3, 10.051], [3.128, 2.731, 10.304], [10.381, 8.952, 9.068], [7.81, 1.194, 6.819], [5.103, 0.162, 6.855], [3.623, 8.076, 7.401], [0.262, 3.528, 9.692], [8.11, 1.266, 10.919], [5.194, 0.178, 8.463], [0.514, 9.245, 5.798], [6.644, 5.122, 7.406], [0.252, 3.848, 5.906], [9.777, 5.136, 6.145], [4.149, 10.39, 12.397], [9.06, 1.65, 13.962], [8.309, 4.967, 5.423], [10.673, 1.014, 19.168], [5.777, 7.751, 21.741], [5.778, 5.032, 21.556], [2.28, 6.286, 23.138], [2.279, 5.033, 21.556], [6.622, 2.796, 13.534], [9.581, 4.598, 19.303], [5.775, 1.031, 23.13], [7.724, 3.9, 19.911], [4.025, -0.262, 23.494], [3.989, 7.233, 19.941], [7.526, 8.868, 22.026], [0.527, 3.624, 22.044], [2.274, 2.506, 21.748], [2.127, 9.612, 15.011], [7.524, 2.178, 23.564], [9.274, 1.031, 23.132], [9.277, 2.509, 21.751], [6.132, 6.23, 18.633], [2.365, 6.55, 15.953], [3.841, -0.199, 16.297], [7.526, 7.432, 23.56], [2.27, -0.218, 21.543], [9.281, 5.037, 21.562], [9.274, -0.216, 21.543], [2.279, 7.753, 21.74], [10.695, 8.903, 19.877], [0.525, 2.177, 23.565], [5.775, -0.22, 21.542], [8.082, 5.591, 15.326], [4.027, 3.621, 22.036], [1.792, 1.801, 19.663], [0.258, 10.083, 14.43], [9.787, 5.381, 16.278], [4.028, 7.434, 23.559], [10.179, 7.626, 18.444], [5.897, 4.454, 19.253], [2.729, 5.799, 19.583], [7.118, 1.779, 16.14], [0.748, 3.504, 19.947], [5.778, 6.284, 23.139], [2.848, 5.647, 17.628], [0.658, 6.124, 19.459], [3.958, 4.068, 19.888], [7.524, -0.264, 23.499], [4.03, 4.989, 23.511], [6.144, 3.395, 17.646], [2.143, 1.254, 15.327], [9.935, 3.888, 17.487], [4.028, 8.869, 22.022], [4.848, 2.367, 15.974], [7.643, 0.689, 18.516], [7.528, 4.99, 23.516], [7.316, 10.221, 14.645], [9.278, 7.755, 21.748], [2.824, 1.81, 18.084], [9.124, -0.17, 19.472], [5.777, 2.505, 21.745], [0.535, 4.99, 23.52], [2.274, 1.031, 23.131], [8.89, 6.145, 18.158], [5.774, 8.092, 19.078], [7.564, -0.319, 16.867], [9.242, 9.319, 17.604], [0.529, 8.871, 22.024], [0.522, -0.264, 23.5], [9.28, 6.288, 23.145], [1.015, 8.528, 12.224], [7.527, 3.623, 22.042], [0.388, 7.046, 16.695], [4.025, 2.178, 23.56], [0.532, 7.434, 23.558], [6.014, 5.143, 13.643], [1.709, 4.542, 13.602], [7.551, 8.783, 19.917], [4.183, 9.335, 18.485], [2.615, 8.48, 16.78], [3.468, 1.545, 16.511], [3.627, 9.347, 17.29], [6.401, 8.755, 17.273], [6.023, 2.547, 16.613], [2.624, 3.252, 14.275], [1.658, 7.882, 14.248], [0.974, 5.186, 15.068], [3.936, 6.498, 14.806], [3.136, 5.155, 12.597], [5.965, 3.817, 13.032], [4.467, 6.128, 13.217], [7.423, 1.578, 14.426], [1.031, 1.844, 13.284], [1.943, 2.121, 14.28], [2.215, 7.181, 11.534]]}, "run_times": ["melt and quench of 2 cells with the learned potential PET-MAD, 64 runs (164 atoms): 2,103 to 6,297 s each on 4 vCPUs (AMD EPYC, Intel Xeon).", "r²SCAN relaxation, 128 runs (164 atoms): 118 to 925 s each on 16 vCPUs (AMD EPYC, Intel Xeon).", "HSE06 single point, 4 runs (164 atoms): 369 to 558 s each on 16 vCPUs (AMD EPYC)."]}